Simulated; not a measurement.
{"formula": "InI", "space_group": "Cmcm", "property": "lattice thermal conductivity", "of": {"temperature_K": 600}, "method": {"name": "the phonons' Boltzmann equation with three-phonon, four-phonon and isotope scattering, and wave-like tunnelling between branches, on forces from r²SCAN+rVV10", "program": "The DFT code, phono3py 4.13 and FourPhonon 1.3, with our own scripts for the force constants", "known_error": "In our tests near 300 K, some in PBEsol, crystals that were too anharmonic for this method or had imaginary modes came out at 0.3 to 4 times the measured value."}, "notes": ["Wavevectors q are in the reciprocal axes of the conventional cell. After ≡ comes the shortest equivalent one.", "The values leave out spin–orbit coupling.", "The remaining notes are on the crystal's structure and ground state.", "The gap of a halide in r²SCAN+rVV10 is typically 25 to 35% too narrow, by our tests."], "caution": "Some of these results are doubtful; see the notes after them.", "structure": {"cell": {"a": 4.83, "b": 12.651, "c": 4.713}, "sites": [["In", "4c", 0, 0.0995, 0.25], ["I", "4c", 0, 0.353, 0.25]], "relaxed_in": "r²SCAN+rVV10", "starting_structure": "a measured one from the Crystallography Open Database"}, "values": {"conductivity_W_per_m_K": null}, "ground_state": {"method": "r²SCAN+rVV10", "program": "dft", "energy_above_hull_meV_per_atom": 0, "magnetic_order": "none"}, "notes_on_the_results": {"notes": ["The conductivity isn't settled, since in displacements as large as thermal motion's at 600 K the cubic forces are 44.4% of the harmonic ones, and we trust force constants of the lattice at rest only up to 30%. The fitted force constants give no imaginary phonon.", "Its phonons' widths are on average 42.9% of their frequencies, counting none as over 100%, where we trust this perturbation theory only up to 8%. Without four-phonon scattering, whose calculated rates are unsure once they are so high, the mean width would be 19.3%. The solution itself came to 0.21 W/(m K), as a mean over directions. That and the figures below may be far off, and count as no values. In our tests, crystals that were too anharmonic mostly came out at 0.4 to 0.9 times their measured conductivities, but CuI at 4 times. The force constants were fitted to the forces in 128 randomly displaced supercells, with Born charges found by perturbation theory with r²SCAN.", "By direction, the solution came to 0.21 W/(m K) along a, 0.20 along b and 0.22 along c.", "The heat capacity is 1.15 MJ/(m³ K). In displacements as large as classical thermal motion's, the cubic forces are 44% of the harmonic ones. The strongest bonds set that figure, which says little of a loosely held atom. Over all the modes, most of which carry little heat, the phonons' widths are on average 42.9% of their frequencies, and would be 19.3% without four-phonon scattering. Four-phonon collisions make 44% of the scattering of those that carry the heat.", "Half of the heat is carried by phonons below 23 cm⁻¹, and nine tenths below 62, in a spectrum that reaches 110. Half is carried by free paths of over 1.3 nm, in modes that hold 1.9% of the heat capacity. Half is carried by phonons that are faster than 1.2 km/s, and half by those that live longer than 1.1 ps. These medians follow whichever modes still carry the heat, so more scattering can raise them.", "By frequency, in steps of 10 cm⁻¹ from zero, the shares of the heat are 17, 27, 16, 9, 9, 9, 5 and 2%, with 4% above 80. By branch, counted from the lowest at each wavevector, the first 6 carry 34, 15, 17, 8, 7 and 6%, and the other 6 together 13%.", "These are the 8 modes with the largest shares of the heat on this mesh of 3,570 wavevectors, each with its number of equivalent wavevectors, its frequency, speed and lifetime, and their joint share: branch 3 at q = (0, 0, 1/17), ×2, 9 cm⁻¹, 2.1 km/s, 15 ps, 2.2%; branch 3 at q = (0, 1/7, 0), ×2, 10 cm⁻¹, 2.5 km/s, 10 ps, 1.8%; branch 1 at q = (1/15, 0, 0), ×2, 6 cm⁻¹, 1.3 km/s, 26 ps, 1.5%; branch 3 at q = (1/15, 0, 0), ×2, 11 cm⁻¹, 2.3 km/s, 8.0 ps, 1.5%; branch 3 at q = (1/15, 1/7, 0), ×4, 14 cm⁻¹, 2.3 km/s, 5.0 ps, 1.5%; branch 1 at q = (0, 1/7, 1/17), ×4, 8 cm⁻¹, 1.4 km/s, 14 ps, 1.3%; branch 3 at q = (0, 1/7, 1/17), ×4, 13 cm⁻¹, 2.3 km/s, 4.5 ps, 1.3%; branch 1 at q = (1/15, 1/7, 1/17), ×8, 7 cm⁻¹, 1.1 km/s, 11 ps, 1.2%. The modes nearest Γ also stand for the longer waves that the mesh misses, so their shares, and those of the lowest frequencies, depend on the mesh. The four-phonon rates are sampled at random, so the lifetime and share of a mode that is scattered mostly that way can be far off.", "It would be 48% higher without four-phonon scattering, the same with one isotope of each element, and the same by relaxation times, which treat every collision as resisting the flow. Tunnelling between modes gives 55% of it, or 0.12 W/(m K), which is left out of the shares of the heat above. Our own correction for the longest sound waves, which phono3py's mesh samples poorly, gives 4% of the conductivity. In grains of 100 nm, whose walls scatter every phonon, it is 0.21 W/(m K), or 100% as much. That includes 0.12 W/(m K) of tunnelling, which was calculated again with the walls' scattering added to the modes' widths. Of the heat in those grains, tunnelling aside, half is carried below 25 cm⁻¹ and nine tenths below 63, and the lowest three branches carry 64%. With tunnelling, the conductivity within such a grain is 0.21 W/(m K) along a, 0.20 along b and 0.21 along c. Tunnelling isn't calculated again for the mean values without four-phonon scattering and with one isotope of each element, but is held at 0.12 W/(m K).", "By the fitted force constants, the lowest optical mode at Γ is 21 cm⁻¹, moving the atoms mostly along a, with 97% of its kinetic energy on In; and the lowest mode of the waves that double the cell, at the zone-boundary point q = (1, 0, 0) ≡ (0, 1, 0), is 18 cm⁻¹, moving the atoms mostly along a, with 92% of its kinetic energy on In. Under 40 cm⁻¹ the fit can be off by tens of cm⁻¹, and can hide a weak instability. A mode can be low because its atoms are heavy, so these shares needn't show which atom is held most loosely.", "At 600 K its phonons are strongly damped. Heat then also shifts their frequencies, which is left out, and can change the value by a third or more.", "A separate calculation of its harmonic spectrum, by frozen waves, found no imaginary mode at its own wavevectors.", "The remaining notes are on the crystal's structure and ground state.", "Learned potentials relaxed some other structures of this formula and put them higher, and DFT didn't calculate them, so one may still be lower."]}, "run_times": {"this_property": ["Drawing of randomly displaced supercells: 1 s on 4 vCPUs (AMD EPYC).", "r²SCAN+rVV10 single point, 70 runs: from 9 s (28 atoms, 2×2×2 k-mesh) to 22 s (32 atoms, 20 k-points) on 16 vCPUs (AMD EPYC), summing to 15 min.", "r²SCAN+rVV10 single point, 62 runs: from 13 s (16 atoms, 2×2×2 k-mesh) to 29 s (24 atoms, 8 k-points) on 4 vCPUs (AMD EPYC), summing to 23 min.", "r²SCAN DFPT permittivity and Born charges with their ground state (4 atoms, 160 k-points, 720-point k-mesh for the density and further k-points of its own for the field's response): 2.4 min on 4 vCPUs (AMD EPYC).", "phono3py and FourPhonon, phonon Boltzmann transport with three-phonon scattering and randomly sampled four-phonon processes, after a fit of force constants to given forces (4 atoms, 3,570 three-phonon q-points): 6.5 min on 16 vCPUs (Intel Xeon).", "Together these used 7.4 vCPU-hours."]}}